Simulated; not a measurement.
{"formula": "Rb2Zr(IO3)6", "space_group": "R-3", "property": "lattice thermal conductivity", "of": {"temperature_K": 600}, "method": {"name": "the phonons' Boltzmann equation with three-phonon, four-phonon and isotope scattering, and wave-like tunnelling between branches, on forces from r²SCAN", "program": "The DFT code, phono3py 4.13 and FourPhonon 1.3, with our own scripts for the force constants", "known_error": "In our test of r²SCAN near 300 K on 7 crystals with such strongly damped phonons, it was typically a factor of 1.4 from the measured value, and mostly too low."}, "notes": ["The conductivity is a mean over directions, for the perfect lattice as it is at 0 K, whether or not that survives to this temperature.", "The force constants were fitted to the forces in 52 randomly displaced supercells, with Born charges found by perturbation theory with r²SCAN.", "The strongest bonds set the cubic forces' share, which says little of a loosely held atom.", "The carriers' medians are weighted by the heat that each mode carries, and that of the free path needn't be the product of the other two. These medians follow whichever modes still carry the heat, so more scattering can raise them.", "Branches are counted from the lowest at each wavevector.", "The phonons' mesh has 375 wavevectors, and a listed mode's share of the heat is that of all its equivalent wavevectors together. The modes nearest Γ also stand for the longer waves that the mesh misses, so their shares, and those of the lowest frequencies, depend on the mesh. The four-phonon rates are sampled at random, so the lifetime and share of a mode that is scattered mostly that way can be far off.", "Tunnelling between branches is in the conductivity, and is left out of the shares of the heat and of the medians.", "An element's sites are numbered in the order in which the structure lists them.", "Wavevectors q are in the reciprocal axes of the conventional cell.", "The values leave out spin–orbit coupling.", "The remaining notes are on the crystal's structure and ground state.", "The gap in r²SCAN is typically 20 to 30% too narrow, by our tests."], "caution": "Some of these results are doubtful; see the notes after them.", "structure": {"cell": {"a": 11.63, "c": 11.599}, "sites": [["Rb", "6c", 0, 0, 0.3335], ["Zr", "3a", 0, 0, 0], ["I", "18f", 0.0137, 0.3954, 0.7807], ["O", "18f", 0.0434, 0.5781, 0.3564], ["O", "18f", 0.0463, 0.1586, 0.1104], ["O", "18f", 0.0681, 0.5478, 0.122]], "relaxed_in": "r²SCAN", "starting_structure": "a measured one from the Crystallography Open Database"}, "values": {"conductivity_W_per_m_K": 0.84, "conductivity_by_axis_W_per_m_K": {"a": 0.85, "b": 0.85, "c": 0.81}, "isotopically_pure_conductivity_W_per_m_K": 0.84, "conductivity_in_100_nm_grains_W_per_m_K": 0.8, "conductivity_by_axis_within_one_100_nm_grain_W_per_m_K": {"a": 0.81, "b": 0.81, "c": 0.79}, "frequency_below_which_heat_is_carried_in_100_nm_grains_cm-1": {"50%": 37, "90%": 322}, "percent_of_heat_by_the_lowest_three_branches_in_100_nm_grains": 63, "lattice_thermal_diffusivity_mm2_per_s": 0.36, "isochoric_heat_capacity_MJ_per_m3_K": 2.29, "heat_carriers": {"median_free_path_nm": 5.2, "median_speed_km_per_s": 1.8, "median_lifetime_ps": 2.6, "percent_of_heat_capacity_that_carries_half_the_heat": 0.64}, "frequency_below_which_heat_is_carried_cm-1": {"50%": 33, "90%": 312}, "percent_of_heat_by_frequency_cm-1": {"0 to 50": 66, "50 to 100": 13, "100 to 150": 4, "150 to 200": 3, "200 to 250": 2, "250 to 300": 1, "300 to 350": 2, "350 to 400": 3, "400 to 450": 1, "over 450": 5}, "percent_of_heat_by_branch": {"1": 22, "2": 22, "3": 22, "4": 2, "5": 2, "6": 1, "7 to 81": 29}, "modes_that_carry_the_most_heat": [{"branch": 3, "at": "q = (1/5, 0, 0)", "equivalent_wavevectors": 6, "frequency_cm-1": 23, "speed_km_per_s": 3.4, "lifetime_ps": 7.2, "percent_of_heat": 6.5}, {"branch": 2, "at": "q = (1/5, 0, 0)", "equivalent_wavevectors": 6, "frequency_cm-1": 16, "speed_km_per_s": 2.4, "lifetime_ps": 11, "percent_of_heat": 5.0}, {"branch": 1, "at": "q = (1/5, 0, 0)", "equivalent_wavevectors": 6, "frequency_cm-1": 12, "speed_km_per_s": 1.8, "lifetime_ps": 12, "percent_of_heat": 3.1}, {"branch": 3, "at": "q = (1/5, 0, 1/5)", "equivalent_wavevectors": 6, "frequency_cm-1": 28, "speed_km_per_s": 3.2, "lifetime_ps": 4.3, "percent_of_heat": 2.9}, {"branch": 1, "at": "q = (1/5, 0, 1/5)", "equivalent_wavevectors": 6, "frequency_cm-1": 18, "speed_km_per_s": 2.4, "lifetime_ps": 7.0, "percent_of_heat": 2.7}, {"branch": 3, "at": "q = (0, 1/5, 1/5)", "equivalent_wavevectors": 6, "frequency_cm-1": 29, "speed_km_per_s": 3.2, "lifetime_ps": 3.8, "percent_of_heat": 2.7}, {"branch": 1, "at": "q = (0, 1/5, 1/5)", "equivalent_wavevectors": 6, "frequency_cm-1": 16, "speed_km_per_s": 2.1, "lifetime_ps": 8.6, "percent_of_heat": 2.6}, {"branch": 2, "at": "q = (0, 1/5, 1/5)", "equivalent_wavevectors": 6, "frequency_cm-1": 19, "speed_km_per_s": 2.1, "lifetime_ps": 8.2, "percent_of_heat": 2.5}], "heat_capacity_weighted_anharmonic_linewidth_percent_of_frequency": 7.7, "cubic_forces_at_classical_thermal_displacements_percent_of_harmonic": 23, "four_phonon_percent_of_heat_carrying_phonons_scattering": 22, "tunnelling_percent_of_conductivity": 59}, "ground_state": {"method": "r²SCAN", "program": "dft", "energy_above_hull_meV_per_atom": 0, "magnetic_order": "none"}, "notes_on_the_results": {"notes": ["The conductivity would be 14% higher without four-phonon scattering, and unchanged in the relaxation-time approximation.", "Our own correction for the longest sound waves, which phono3py's mesh samples poorly, gives 6% of the conductivity.", "The grains' walls are taken to scatter every phonon. The conductivity in grains includes 0.50 W/(m K) of tunnelling, which was calculated again with the walls' scattering added to the modes' widths. The values by axis within one grain include tunnelling.", "Tunnelling isn't calculated again for the mean values without four-phonon scattering and with one isotope of each element, but is held at 0.50 W/(m K).", "By the fitted force constants, the lowest optical mode at Γ is 52 cm⁻¹, moving the atoms mostly perpendicular to c, with 66% of its kinetic energy on I and 34% on O (25% on O2); and the lowest mode of the waves that double the cell, at q = (1/2, 0, 1/2), is 34 cm⁻¹, with 53% of its kinetic energy on I and 43% on O (18% on O3 and 13% on O2). Under 40 cm⁻¹ the fit can be off by tens of cm⁻¹, and can hide a weak instability. A mode can be low because its atoms are heavy, so these shares needn't show which atom is held most loosely.", "At 600 K its phonons are strongly damped. Heat then also shifts their frequencies, which is left out, and can change the value by a third or more.", "A separate calculation of its harmonic spectrum, by frozen waves, found no imaginary mode at its own wavevectors."]}, "run_times": {"this_property": ["Drawing of randomly displaced supercells: 2 s on 4 vCPUs (AMD EPYC).", "r²SCAN single point, 56 runs: from 11 s (81 atoms, 4 k-points) to 42 s (135 atoms, 4 k-points) on 16 vCPUs (AMD EPYC), summing to 20 min.", "r²SCAN DFPT permittivity and Born charges with their ground state (27 atoms, 3×3×3 k-mesh, further k-points of its own for the field's response): 17 s on 16 vCPUs (AMD EPYC).", "phono3py and FourPhonon, phonon Boltzmann transport with three-phonon scattering and randomly sampled four-phonon processes, after a fit of force constants to given forces (27 atoms, 375 three-phonon q-points): 7.2 min on 16 vCPUs (AMD EPYC).", "Together these used 7.3 vCPU-hours."]}}